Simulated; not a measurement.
{"formula": "ZnSO4", "space_group": "Pnma", "property": "point defect", "of": {"defect": "interstitial Li"}, "method": {"name": "HSE06 supercell at one k-point, with the atoms held where r²SCAN left them after a search in PBEsol, and corrected for its size", "program": "VASP 6.6.1, with our DFT code for the band gap and the permittivities, and pydefect 0.10.1 for the correction"}, "notes": ["Only its likeliest places were calculated, so a lower one may have been missed. Only the nearest neighbours are listed, so longer bonds may be left out.", "The remaining notes are on the crystal's structure and ground state.", "The gap in r²SCAN is typically 20 to 30% too narrow, by our tests."], "caution": "Some of these results are doubtful; see the notes after them.", "values": {"host_band_gap_eV": 6.23, "stable_charges": [1, 0], "further_charges_may_be_stable": true, "transition_levels": [{"charges": "+1/0", "above_valence_band_eV": null, "below_conduction_band_eV": null}]}, "structure": {"cell": {"a": 8.615, "b": 6.678, "c": 4.763}, "sites": [["Zn", "4a", 0, 0, 0], ["S", "4c", 0.1785, 0.25, 0.4709], ["O", "4c", 0.1261, 0.25, 0.7676], ["O", "4c", 0.353, 0.25, 0.453], ["O", "8d", 0.125, 0.0663, 0.3331]], "relaxed_in": "r²SCAN", "starting_structure": "a measured one from the Crystallography Open Database"}, "ground_state": {"method": "r²SCAN", "program": "our DFT code", "energy_above_hull_meV_per_atom": 0, "magnetic_order": "none"}, "notes_on_the_results": {"notes": ["By its imaginary polar vibration the perfect crystal would distort at 0 K, and these numbers are for the undistorted form.", "Charges from +1 to −1 were calculated, in a supercell of 96 atoms whose images lie 10.9 Å apart. There, at one mean-value k-point, away from Γ, VASP relaxed seven defect structures with PBEsol, and then, with r²SCAN, the best at each charge that the defect held. A relaxation stops, often at its first step in the second functional, once it is predicted to gain under 4 meV more in the first or 8 meV in the second, and that gain is counted. One that runs out of steps may have up to 50 meV left. The size correction (after Kumagai and Oba) uses a static permittivity taken as 9 to 59 by axis. In our DFT code's perturbation theory with r²SCAN a polar vibration is imaginary, at 43i cm⁻¹, so the crystal has no static permittivity of its own, and that vibration is taken as real and very soft.", "VASP then ran HSE06 on two of the defect's structures and on the perfect cell, with the atoms held. Those are the states that were stable in r²SCAN or might become so, and the hybrid hasn't tested any other charge. The valence-band top is the perfect cell's highest level, moved by r²SCAN's step from its k-point to the true top, and the gap of 6.2 eV is HSE06's by our DFT code.", "As the Fermi level rises through the gap, the defect's charge goes from +1 to 0. (+1/0) isn't settled: at a charge of 0, the study in r²SCAN, with self-interaction taken out, traps its electron, and the hybrid binds it less than that study does, and by under 0.6 eV if at all, on a structure from that study. It isn't known whether the defect can turn negative.", "Counting from the valence-band top, the study from r²SCAN's energies, in the same gap, has (+1/0) at 4.83 eV. That study's energy at a charge of 0 isn't plain r²SCAN's, whose self-interaction tends to spread a carrier. The trapped electron's energy is taken from its orbital, as calculated in the same structure without that carrier. Not all of that study's levels are settled.", "At a charge of +1, it has 6 O at 2.05 to 2.48 Å.", "With self-interaction taken out, the study in r²SCAN traps an electron 1.40 eV from the conduction-band bottom, at a charge of 0. Methods can differ by half an eV or more on such a carrier, even on one structure.", "These further numbers aren't settled. A state at a charge of 0 isn't counted, since a carrier is bound less than in r²SCAN with its self-interaction taken out. If it is counted, then by HSE06's own states, at +1 and 0, (+1/0) lies 0.34 eV below the conduction-band bottom.", "No starting structure put a second electron into the first one's distortion, so a state with two may lie lower than any here, which would deepen its level or add one.", "HSE06 often makes so wide a gap too narrow, by a few tenths of an eV or, in the widest, by over 2 eV, so levels may lie further from one edge or both than is given, and one just inside the true gap may be missed.", "Another form of this crystal is 2 meV per atom lower, so this one may be unstable to a distortion that this supercell can't hold."], "on_the_method": {"known_error": "This sort of defect wasn't checked systematically, but donors' levels deeper than 0.1 eV were 0.3 eV from measured ones on average, and anion vacancies' 0.5 eV."}}, "run_times": {"this_property": ["Our DFT code, r²SCAN single point (24 atoms, 36 k-points): 9 s on 4 vCPUs (Intel Xeon 6975P-C).", "Our DFT code, HSE06 single point (24 atoms, 24 k-points): 26 s on 16 vCPUs (AMD EPYC).", "Our DFT code, r²SCAN single point with band energies (24 atoms, 90 k-points, bands at 4 k-points): 14 s on 4 vCPUs (Intel Xeon).", "Our DFT code, r²SCAN DFPT Γ-point phonons, permittivity and Born charges with their ground state (24 atoms, 36 k-points, further k-points of its own for the field's response): 46 s on 16 vCPUs (AMD EPYC).", "pydefect, finite-size charge corrections, 15 runs: 3 to 4 s each on 4 vCPUs (AMD EPYC), summing to 49 s.", "Its runs, timed or not, include those on the perfect crystal, and the semilocal search for the defect's structures."]}}